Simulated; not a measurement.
{"material": "amorphous ZrSiO₄", "defect": "Cl in place of O", "method": "These results are calculated by density functional theory, in the hybrid HSE06 unless a key names another functional. The film is modelled by 6 periodic cells, with no surface, which were chosen from 8 for a low energy, a wide gap and few dangling bonds. First the learned potential PET-MAD-S 1.6 quenched them from the melt at about 70 K/ps, with springs to keep hot anions from pairing. r²SCAN then aged each by keeping whichever of over 100 local disturbances lowered it, and r²SCAN+rVV10 relaxed it to zero stress. Plain r²SCAN then relaxed its atoms once more. Each site is a random O atom of a cell. The film only relaxes about the defect, and isn't melted or annealed with it, so an impurity that was there during growth may be bonded otherwise. Our plane-wave PAW DFT code relaxed each charge at fixed volume and spin, first in r²SCAN (500 eV) from distorted starts and from the neighbouring charges' structures, and then in HSE06 (450 eV) from the best of those, at Γ. Spin–orbit coupling and zero-point motion are left out. Charged cells have Kumagai and Oba's correction, and vertical levels that of Gake et al., both in our own code, with the film's dielectric constants from perturbation theory in r²SCAN, at Γ in one to three of its cells.", "known_error": "In our tests, mostly on vacancies, H and main-group guests in oxides and nitrides, a site's thermodynamic level in HSE06 moved by 0.05 eV in VASP at the same structures (root mean square), by 0.2 in a cell four times as large, and by 0.2 with 60% more starts, which moved a mean of six sites by 0.1. Most hardly moved, and a few by 1 eV or more. Those starts moved HSE06's vertical levels by 0.4 eV, and formation energies in both HSE06 and r²SCAN by 0.2, apart from two sites in Si₃N₄. Where we compared them, HSE06's gaps of such cells lay from about 1.5 eV under measured ones (SiO₂ and AlN) to about 1 over (Nb₂O₅), so whether a level near an edge is in a real film's gap isn't settled.", "check_against_measurements": "In HSE06, eleven vertical levels in amorphous oxides were 0.9 eV from measured absorption, photoemission and detrapping energies (root mean square), which misses our bar of 0.6, though an absorption also has the attraction that these leave out. The error in a change was 1.2 eV, against 2.1 for predicting none. HSE06's thermodynamic levels in two silicate glasses failed against redox potentials in melts: under 80% of pairs were in order, and changes were worse than predicting none. A melt compensates each charge and these cells don't, and the errors follow the defect's charge, by about 1 eV for each unit.", "definitions": "A level is the Fermi level at which two relaxed charges are equal in energy, whatever barrier lies between them. A vertical level keeps the atoms of its first charge, and has no attraction between electron and hole. Each method's edges are its own highest filled and lowest empty levels of the same cell with nothing added. They can be tail states, and they and the film's own traps can lie on the miscoordinated atoms that a fast quench leaves. U is the level at which a charge gains an electron less that at which it loses one. It is given only at sites where every carrier is on or beside the defect, so its mean needn't be the difference of the mean levels. A carrier counts as spread if under about half of it lies in a sphere of 15 atoms' volume. So small a cell can't hold a shallow, hydrogen-like state. A state with no unpaired electron is spin-restricted. Each method has its own state of each charge, which is the lowest that it found, except that one with a spread carrier has to be 0.7 eV lower to count, and one with a carrier trapped elsewhere 0.5 eV. Charges that weren't tried can be lower, as the film itself can trap further carriers. A bond is any contact within 0.45 Å of the covalent radii's sum that no third atom bridges at over 80°. Formation energies have the Fermi level at the method's own valence edge, and exchange atoms with Cl₂ molecules and O₂ molecules. They leave out what the glass itself gained, where undoing the defect shows a gain. An atom's spin or share is that in its Voronoi cell.", "charges_tried": ["+1", "0", "−1"], "site": "6 of 6", "place_angstrom": [4.43, 7.83, 7.79], "bonds_of_the_O_that_was_there_in_r2scan": "Si at 1.64, Zr at 2.12, Zr at 2.25 Å", "the_host_cells_atoms_by_number_of_bonds_in_r2scan": {"O": {"2": 35, "3": 34, "4": 3}, "Si": {"4": 18}, "Zr": {"5": 2, "6": 10, "7": 6}}, "structure_before_relaxing_made_from_the_r2scan_host": {"lattice_angstrom": [[11.493, 0.127, -0.229], [0.129, 11.53, 0.532], [-0.223, 0.533, 11.874]], "positions_angstrom": {"O1": [0.69, 11.19, 5.48], "O2": [3.76, 3.92, 1.26], "O3": [10.2, 10.14, 3.83], "O4": [6.95, 8.45, 7.84], "O5": [6.27, 6.02, 8.61], "O6": [3.19, 11.39, 8.85], "O7": [3.93, 5.15, 7.48], "O8": [8.71, 8.94, 1.39], "O9": [8.44, 11.08, 5.5], "O10": [2.68, 10.1, 6.4], "O11": [10.08, 3.16, 7.82], "O12": [5.23, 7.72, 4.8], "O13": [10.98, 7.57, 9.25], "O14": [10.46, 5.07, 10.06], "O15": [11.54, 8.64, 5.4], "O16": [4.95, 1.86, 7.53], "O17": [3.82, 9.1, 10.24], "O18": [7.54, 11.36, 7.92], "O19": [10.24, 3.72, 0.63], "O20": [3.02, 7.05, 5.9], "O21": [3.48, 1.28, 5.2], "O22": [6.88, 4.84, 4.14], "O23": [6.75, 7.47, 2.42], "O24": [1.28, 9.05, 11.17], "O25": [6.57, 9.98, 9.75], "O26": [8.97, 4.36, 5.8], "O27": [11.13, 8.78, 13.45], "O28": [5.29, 3.03, 3.14], "O29": [2.55, 6.64, 0.9], "O30": [4.29, 5.33, 4.16], "O31": [8.18, 4.93, 10.75], "O32": [4.55, 6.66, 10.72], "O33": [1.39, 9.73, 3.57], "O34": [9.21, 3.63, 3.26], "O35": [4.28, 10.37, 4.34], "O36": [6.21, 10.03, 1.52], "O37": [0.1, 1.9, 9.8], "O38": [2.37, 0.59, 2.05], "O39": [9.17, 9.41, 8.63], "O40": [11.55, 9.71, 7.76], "O41": [2.96, 7.49, 3.36], "O42": [8.82, 8.46, 5.57], "O43": [0.95, 11.07, 9.72], "O44": [5.23, 10.45, 7.42], "O45": [7.61, 9.39, 3.67], "O46": [5.19, 3.4, 5.66], "O47": [7.07, 6.38, 6.16], "O48": [8.57, 1.82, 6.14], "O49": [11.35, 6.31, 6.96], "O50": [7.18, 7.32, 10.57], "O51": [2.22, 6.84, 8.62], "O52": [2.78, 11.99, 0.08], "O53": [0.15, 0.36, 0.32], "O54": [9.56, 6.41, 0.81], "O55": [5.38, 3.83, 9.91], "O56": [4.55, 0.02, 10.54], "O57": [10.07, 11.45, 10.59], "O58": [1.4, 2.62, 0.62], "O59": [7.43, 3.57, 7.74], "O60": [6.29, 3.94, 0.83], "O61": [5.07, 1.53, 1.05], "O62": [3.18, 9.65, 1.08], "O63": [9.4, 2.46, 10.74], "O64": [1.08, 3.78, 8.33], "O65": [8.83, 6.71, 8.18], "O66": [0.55, 1.43, 7.18], "O67": [9.76, 8.74, 11.14], "O68": [8.99, 6.11, 3.79], "O69": [1.56, 5.66, 10.85], "O70": [0.67, 4.98, 2.42], "O71": [6.17, 1.0, 5.34], "Si72": [4.84, 1.78, 5.86], "Si73": [0.12, 2.5, 8.3], "Si74": [5.39, 4.18, 4.24], "Si75": [7.24, 8.97, 2.07], "Si76": [8.52, 4.61, 4.3], "Si77": [9.54, 4.05, 10.99], "Si78": [10.55, 1.3, 10.58], "Si79": [7.65, 9.83, 8.53], "Si80": [5.1, 3.08, 1.51], "Si81": [3.36, 6.64, 7.47], "Si82": [7.32, 6.81, 7.65], "Si83": [8.76, 3.23, 6.93], "Si84": [0.22, 9.81, 4.7], "Si85": [9.93, 8.02, 0.87], "Si86": [7.61, 0.58, 5.95], "Si87": [3.86, 6.85, 4.49], "Si88": [8.87, 9.81, 4.64], "Si89": [1.6, 1.04, 0.66], "Zr90": [2.65, 11.39, 4.5], "Zr91": [10.99, 9.79, 9.79], "Zr92": [1.9, 8.35, 1.93], "Zr93": [1.38, 11.11, 7.67], "Zr94": [9.2, 6.89, 10.25], "Zr95": [5.49, 4.02, 8.0], "Zr96": [1.93, 4.5, 0.93], "Zr97": [0.52, 5.55, 8.96], "Zr98": [2.58, 10.75, 10.82], "Zr99": [4.62, 11.22, 1.19], "Zr100": [10.51, 8.03, 7.04], "Zr101": [10.24, 4.96, 2.11], "Zr102": [5.49, 8.12, 9.6], "Zr103": [6.39, 4.79, -0.94], "Zr104": [2.58, 7.43, 10.82], "Zr105": [4.42, 9.31, 6.1], "Zr106": [7.33, 7.28, 4.37], "Zr107": [5.13, 11.56, 9.09], "Cl108": [4.43, 7.83, 7.79]}}, "gap_in_hse06_ev": 5.68, "gap_in_r2scan_ev": 4.44, "levels": [{"charges": "+1/0", "above_valence_edge_in_hse06_ev": 4.79, "below_conduction_edge_in_hse06_ev": 0.88, "above_valence_edge_in_r2scan_ev": 3.95, "notes_on_hse06": ["Here the spin changes on the atoms beside the Cl, and hardly on the Cl itself."]}, {"charges": "0/−1", "above_valence_edge_in_hse06_ev": 3.86, "below_conduction_edge_in_hse06_ev": 1.82, "above_valence_edge_in_r2scan_ev": 2.95, "notes_on_hse06": ["Here a carrier lies mainly on the film's atoms beyond the defect's first neighbours at charge −1, in a trap that the film has anyway or that the defect made."]}, {"charges": "+1/−1", "above_valence_edge_in_hse06_ev": 4.33, "below_conduction_edge_in_hse06_ev": 1.35, "above_valence_edge_in_r2scan_ev": 3.45, "notes_on_hse06": ["Here a carrier lies mainly on the film's atoms beyond the defect's first neighbours at charge −1, in a trap that the film has anyway or that the defect made."]}], "vertical_levels": [{"from_charge": "0", "to_charge": "+1", "above_valence_edge_in_hse06_ev": 3.68, "below_conduction_edge_in_hse06_ev": 2.0}], "states_in_hse06": [{"charge": "+1", "unpaired_electrons": 0, "lowest_of_the_charges_tried_at_fermi_levels": "below 4.33 eV", "formation_energy_in_hse06_ev": -0.05, "formation_energy_in_r2scan_ev": 0.64, "correction_included_in_hse06_ev": 0.21, "bonds_of_the_added_Cl": "Si at 2.13, Zr at 2.63, Zr at 3.04 Å", "other_minima": [{"uncorrected_energy_over_this_in_hse06_ev": 0.37, "unpaired_electrons": 0}], "unpaired_electrons_tried_in_either_method": [0], "starts": {"HSE06": 2, "r²SCAN": 11}, "largest_force_ev_per_angstrom": 0.03, "relaxed_positions_of_atoms_that_moved_over_0.15_angstrom": {"O1": [0.89, 11.08, 5.59], "O2": [3.68, 3.82, 1.37], "O3": [10.27, 10.27, 3.92], "O4": [6.97, 8.17, 8.37], "O5": [6.26, 5.8, 8.71], "O6": [3.56, 11.14, 8.87], "O9": [8.46, 11.26, 5.48], "O10": [3.35, 10.45, 6.16], "O11": [10.01, 2.5, 7.5], "O12": [5.09, 8.0, 4.8], "O16": [4.81, 1.86, 7.46], "O17": [3.93, 9.03, 10.63], "O18": [7.39, 11.64, 7.98], "O19": [10.07, 3.6, 0.69], "O20": [2.9, 6.76, 5.84], "O21": [3.33, 1.54, 5.04], "O22": [7.03, 4.87, 4.27], "O23": [6.83, 7.49, 2.6], "O25": [6.4, 10.09, 9.47], "O26": [9.04, 4.4, 5.99], "O30": [4.54, 5.5, 4.19], "O34": [9.38, 3.69, 3.43], "O35": [4.32, 10.83, 3.66], "O38": [1.95, 0.88, 2.14], "O39": [9.06, 9.55, 8.2], "O40": [11.75, 9.69, 7.75], "O43": [1.19, 11.01, 9.68], "O44": [6.58, 9.8, 6.64], "O47": [7.02, 6.52, 6.27], "O48": [8.0, 2.07, 5.8], "O50": [7.15, 7.21, 10.9], "O51": [2.12, 6.71, 8.57], "O52": [2.81, 11.91, 0.25], "O55": [5.37, 3.6, 9.89], "O56": [4.62, 0.13, 10.68], "O57": [10.14, 11.43, 10.43], "O58": [1.34, 2.67, 0.31], "O59": [7.47, 3.48, 7.87], "O61": [5.01, 1.47, 1.24], "O64": [0.73, 3.82, 8.13], "O65": [8.82, 6.5, 8.32], "O66": [0.92, 1.32, 7.18], "O68": [9.08, 6.17, 3.95], "O71": [5.8, 0.71, 5.3], "Si72": [4.69, 1.85, 5.8], "Si73": [0.1, 2.35, 8.13], "Si74": [5.53, 4.25, 4.28], "Si76": [8.67, 4.65, 4.46], "Si79": [7.45, 9.85, 8.1], "Si81": [3.17, 6.43, 7.39], "Si82": [7.31, 6.66, 7.83], "Si83": [8.66, 3.1, 6.87], "Si86": [7.37, 0.61, 5.89], "Si88": [8.89, 9.96, 4.68], "Zr90": [2.55, 11.62, 4.39], "Zr93": [1.69, 11.02, 7.68], "Zr98": [2.72, 10.71, 10.91], "Zr99": [4.61, 11.14, 1.49], "Zr102": [5.66, 8.13, 10.01], "Zr103": [6.33, 4.61, -0.96], "Zr105": [5.04, 9.95, 5.4], "Zr106": [7.47, 7.32, 4.5], "Zr107": [5.31, 11.8, 9.38], "Cl108": [4.28, 8.21, 7.77]}}, {"charge": "0", "unpaired_electrons": 1, "carriers": "on or beside the defect", "formation_energy_in_hse06_ev": 4.75, "formation_energy_in_r2scan_ev": 4.59, "bonds_of_the_added_Cl": "Si at 2.11, Zr at 2.89, Zr at 2.93 Å", "atoms_with_most_spin": [{"atom": "Zr102", "spin": 0.69, "from_the_added_atom_angstrom": 2.9, "bonds": "O at 2.01, O at 2.08, O at 2.15, O at 2.18, O at 2.19, Cl at 2.93 Å"}], "unpaired_electrons_tried_in_either_method": [1], "starts": {"HSE06": 1, "r²SCAN": 16}, "largest_force_ev_per_angstrom": 0.019, "relaxed_positions_of_atoms_that_moved_over_0.15_angstrom": {"O1": [0.88, 11.09, 5.61], "O2": [3.68, 3.84, 1.4], "O3": [10.29, 10.27, 3.91], "O4": [6.95, 8.26, 8.5], "O5": [6.33, 5.74, 8.67], "O6": [3.53, 11.22, 8.93], "O9": [8.45, 11.31, 5.39], "O10": [3.32, 10.55, 6.22], "O11": [10.02, 2.52, 7.47], "O12": [5.05, 8.04, 4.78], "O16": [4.78, 1.89, 7.44], "O17": [3.83, 9.09, 10.61], "O18": [7.49, 11.69, 7.91], "O19": [10.05, 3.59, 0.69], "O20": [2.88, 6.81, 5.85], "O21": [3.34, 1.61, 5.0], "O22": [7.02, 4.96, 4.33], "O23": [6.8, 7.5, 2.6], "O25": [6.42, 10.28, 9.45], "O26": [9.01, 4.46, 6.04], "O28": [5.46, 3.19, 3.16], "O30": [4.51, 5.53, 4.19], "O34": [9.35, 3.74, 3.47], "O35": [4.3, 10.83, 3.72], "O38": [1.92, 0.91, 2.17], "O39": [9.07, 9.59, 8.21], "O40": [11.75, 9.67, 7.78], "O42": [8.93, 8.59, 5.53], "O43": [1.16, 11.02, 9.7], "O44": [6.6, 9.82, 6.64], "O47": [6.98, 6.69, 6.31], "O48": [8.04, 2.12, 5.72], "O50": [7.21, 7.13, 10.92], "O52": [2.79, 11.95, 0.29], "O55": [5.32, 3.62, 9.86], "O56": [4.6, 0.17, 10.73], "O58": [1.32, 2.71, 0.34], "O59": [7.45, 3.37, 7.87], "O60": [6.2, 3.85, 0.75], "O61": [5.0, 1.5, 1.28], "O64": [0.74, 3.82, 8.16], "O65": [8.81, 6.61, 8.3], "O66": [0.92, 1.33, 7.19], "O68": [9.08, 6.22, 4.0], "O71": [5.81, 0.75, 5.29], "Si72": [4.69, 1.89, 5.78], "Si73": [0.1, 2.36, 8.14], "Si74": [5.53, 4.31, 4.28], "Si76": [8.66, 4.72, 4.5], "Si79": [7.46, 9.92, 8.11], "Si81": [3.22, 6.53, 7.39], "Si82": [7.27, 6.79, 7.88], "Si83": [8.66, 3.1, 6.86], "Si86": [7.4, 0.65, 5.83], "Si88": [8.91, 9.97, 4.66], "Si89": [1.48, 1.15, 0.61], "Zr90": [2.54, 11.64, 4.42], "Zr93": [1.69, 11.03, 7.7], "Zr98": [2.68, 10.74, 10.95], "Zr99": [4.59, 11.17, 1.53], "Zr102": [5.75, 8.37, 10.29], "Zr103": [6.32, 4.68, -1.02], "Zr105": [5.0, 9.95, 5.48], "Zr106": [7.46, 7.37, 4.52], "Zr107": [5.27, 11.91, 9.43], "Cl108": [4.3, 8.3, 7.75]}}, {"charge": "−1", "unpaired_electrons": 0, "carriers": "some trapped elsewhere in the film", "lowest_of_the_charges_tried_at_fermi_levels": "above 4.33 eV", "formation_energy_in_hse06_ev": 8.6, "formation_energy_in_r2scan_ev": 7.53, "correction_included_in_hse06_ev": 0.16, "bonds_of_the_added_Cl": "Si at 2.07, Zr at 3.11, Zr at 3.12 Å", "shortest_new_or_shortened_unbridged_contacts_between_the_films_cations": ["Si75–Zr102 at 2.83 Å"], "trapped_pairs": [{"what": "a pair of electrons", "mainly_on": [{"atom": "Si75", "share": 0.38, "from_the_added_atom_angstrom": 5.9, "bonds": "O at 1.66, O at 1.66, O at 1.70, Zr at 2.83 Å"}, {"atom": "Zr102", "share": 0.23, "from_the_added_atom_angstrom": 3.1, "bonds": "O at 2.01, O at 2.06, O at 2.12, O at 2.14, O at 2.24, Si at 2.83, Cl at 3.11 Å"}, {"atom": "O36", "share": 0.11, "from_the_added_atom_angstrom": 6.3, "bonds": "Si at 1.66, Zr at 1.93 Å"}]}], "other_minima": [{"uncorrected_energy_over_this_in_hse06_ev": 1.56, "unpaired_electrons": 0}], "unpaired_electrons_tried_in_either_method": [0, 2], "starts": {"HSE06": 3, "r²SCAN": 32}, "largest_force_ev_per_angstrom": 0.017, "relaxed_positions_of_atoms_that_moved_over_0.15_angstrom": {"O1": [0.9, 11.03, 5.62], "O3": [10.17, 10.26, 4.02], "O4": [7.0, 8.26, 8.64], "O5": [6.34, 5.76, 8.62], "O6": [3.56, 11.17, 8.9], "O8": [8.63, 8.76, 1.43], "O9": [8.58, 11.27, 5.75], "O10": [3.44, 10.49, 6.14], "O11": [10.08, 2.62, 7.45], "O12": [5.03, 8.04, 4.78], "O16": [4.8, 1.89, 7.42], "O17": [3.91, 9.11, 10.71], "O18": [7.38, 11.77, 8.11], "O19": [10.06, 3.57, 0.67], "O20": [2.88, 6.84, 5.88], "O21": [3.37, 1.56, 4.99], "O22": [6.96, 4.99, 4.34], "O25": [6.48, 10.24, 9.65], "O26": [9.01, 4.51, 5.97], "O28": [5.44, 3.23, 3.14], "O30": [4.44, 5.53, 4.2], "O31": [8.16, 4.78, 10.65], "O34": [9.27, 3.76, 3.43], "O35": [4.33, 10.85, 3.67], "O37": [0.14, 1.82, 9.66], "O38": [1.95, 0.9, 2.18], "O39": [9.09, 9.65, 8.33], "O40": [11.76, 9.63, 7.74], "O42": [8.98, 8.51, 5.61], "O43": [1.17, 10.97, 9.66], "O44": [6.55, 9.89, 6.86], "O45": [7.34, 9.59, 4.21], "O47": [6.96, 6.82, 6.28], "O48": [8.05, 2.12, 5.8], "O50": [7.27, 7.03, 10.89], "O52": [2.79, 11.96, 0.26], "O54": [9.7, 6.36, 0.74], "O55": [5.34, 3.62, 9.8], "O56": [4.6, 0.2, 10.69], "O57": [10.17, 11.38, 10.5], "O58": [1.33, 2.7, 0.36], "O59": [7.51, 3.45, 7.87], "O60": [6.22, 3.86, 0.71], "O61": [5.04, 1.51, 1.25], "O63": [9.42, 2.41, 10.6], "O64": [0.87, 3.77, 8.19], "O66": [0.94, 1.29, 7.18], "O68": [9.03, 6.26, 3.88], "O71": [5.88, 0.76, 5.31], "Si72": [4.71, 1.87, 5.77], "Si73": [0.15, 2.34, 8.13], "Si74": [5.49, 4.33, 4.27], "Si75": [6.94, 8.57, 1.29], "Si76": [8.6, 4.79, 4.45], "Si79": [7.47, 9.92, 8.27], "Si82": [7.27, 6.84, 7.84], "Si86": [7.42, 0.67, 6.01], "Si87": [3.78, 6.99, 4.53], "Si88": [8.8, 9.96, 4.86], "Zr90": [2.58, 11.56, 4.42], "Zr93": [1.72, 10.98, 7.67], "Zr98": [2.7, 10.76, 10.94], "Zr99": [4.66, 11.15, 1.54], "Zr102": [5.85, 8.41, 10.56], "Zr103": [6.37, 4.66, -1.07], "Zr105": [5.2, 9.98, 5.39], "Zr106": [7.38, 7.49, 4.39], "Zr107": [5.3, 11.88, 9.4], "Cl108": [4.36, 8.24, 7.84]}}]}